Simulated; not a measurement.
{"formula": "CaFe2O4", "space_group": "Fd-3m", "property": "refractive index and optical absorption", "method": {"name": "r²SCAN+U by independent particles, moved to HSE06's gap, without excitons, local fields, phonons or spin–orbit coupling", "program": "dft", "known_error": "We have no test on magnets, and in our tests on 54 other crystals with direct gaps over 1.2 eV, it missed the refractive index measured below the gap by 3% on average."}, "notes": ["In a magnet one shift for all transitions is crude, and those within an ion's own shell, which colour many such crystals, are missing. Its magnetic order, with its orbitals, has less symmetry than the given structure, and so adds to any difference between polarisations. Domains, or warmth, would average that part out.", "The onsets share the error of HSE06's gap. In our tests on 44 magnetic insulators of 3d metals, HSE06 missed the measured gap, mostly an edge of absorption, by 0.7 eV on average, and was usually too wide.", "The remaining notes are on the crystal's structure and ground state.", "In our tests on oxides, the gap in r²SCAN with a U missed measured ones by 0.5 eV on average, and was about as often too wide as too narrow.", "r²SCAN+U can choose the wrong magnetic order, or give one to a crystal that really has none."], "caution": "Some of these results are doubtful; see the notes after them.", "values": {"refractive_index_at_long_wavelengths": 2.07, "electronic_permittivity": 4.3, "refractive_index_at_589_nm": 2.16, "abbe_number": 15, "onset_of_direct_absorption_at_1_per_μm_eV": 3.48, "onset_above_band_gap_eV": 0.05, "onset_of_direct_absorption_at_10_per_μm_eV": 3.6, "direct_absorption_at_589_nm_per_μm": 0, "efficiency_of_an_ideal_solar_cell_0.5_μm_thick_by_direct_absorption_percent": 1.4}, "structure": {"origin_choice": 2, "cell": {"a": 8.807}, "sites": [["Ca", "8a", 0.125, 0.125, 0.125], ["Fe", "16d", 0.5, 0.5, 0.5], ["O", "32e", 0.268, 0.268, 0.268]], "relaxed_in": "r²SCAN+U (U = 2.5 eV on Fe)", "starting_structure": "a calculated one from the Alexandria database"}, "ground_state": {"method": "r²SCAN+U", "program": "dft", "energy_above_hull_meV_per_atom": 84, "magnetic_order": "antiferromagnetic"}, "notes_on_the_results": {"notes": ["Every transition is moved up by 0.99 eV, which makes the least direct gap 3.43 eV, as in HSE06. That is also its band gap.", "The transition across r²SCAN+U's least direct gap is weak: its Kane energy 2|p|²/m is 0.06 eV, as a mean over polarisations. The first transition at that point whose mean Kane energy is 1 eV or more lies 1.95 eV higher.", "The polarisations' onsets lie close together: their spread, from where one reaches 1 per μm to where all do, is 0.05 eV.", "Up to 10 eV, the mean ε₂, smoothed by 0.1 eV, has 5 peaks, of which the lowest in energy and the most prominent are 3.1 at 4.1 eV, 4.0 at 5.0 eV, 8.1 at 5.9 eV and 4.7 at 7.0 eV.", "The order of its spins splits polarisations that the given structure makes alike, so the spread of the onsets is unsure, and the birefringence may owe something to that order.", "The remaining notes are on the crystal's structure and ground state.", "The crystal lies 84 meV per atom above another structure of this formula, one from the Materials Project in space group Pnma.", "In its magnetic order, a distortion strains the crystal by up to 0.8% and shifts atoms by up to 0.01 Å, which is averaged out in the structure that is given."]}, "run_times": {"this_property": ["HSE06 single point with band energies (28 atoms, 32 k-points, bands at 3 k-points, spin-polarised): 99 s on 16 vCPUs (Intel Xeon).", "r²SCAN+U single point with independent-particle optics (28 atoms, 108 k-points, 269 bands, k·p interpolation between the k-points, spin-polarised): 79 s on 16 vCPUs (AMD EPYC).", "r²SCAN+U single point with independent-particle optics (28 atoms, 108 k-points, 1 k-point for the optics, 99 empty bands, spin-polarised): 25 s on 16 vCPUs (AMD EPYC).", "Together these used 54 vCPU-minutes."]}}